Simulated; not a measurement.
{"formula": "GeB4O7", "space_group": "Pmn2_1", "property": "electronic permittivity and Born charges", "method": {"name": "HSE06 perturbation theory, with the ions held, on the structure from r²SCAN", "program": "dft", "known_error": "In our tests of HSE06 on 19 crystals without moments, the electronic permittivity was typically 2% from the measured one, and at worst 35% too low."}, "notes": ["The indices and the reflectance, at normal incidence, hold well below the gap and above the vibrations, and the polarisability is by Clausius and Mossotti's relation. A single permittivity is a mean over directions, and the single index and the reflectance follow from the mean electronic permittivity. The principal indices are listed lowest first, and the birefringence is their spread.", "Tensors have x along a and y in the plane of a and b, and a Born tensor is that of the atom at its site's listed position, with a row for each direction of the field. An element's sites are numbered in the structure's order.", "The structure's stability wasn't tested in HSE06.", "The remaining notes are on the crystal's structure and ground state.", "The gap in r²SCAN is typically 20 to 30% too narrow, by our tests."], "structure": {"cell": {"a": 10.705, "b": 4.404, "c": 4.212}, "sites": [["Ge", "2a", 0, 0.1745, 0], ["B", "4b", 0.1227, 0.6724, 0.3801], ["B", "4b", 0.2496, 0.8264, 0.8468], ["O", "2a", 0, 0.7861, 0.2727], ["O", "4b", 0.135, 0.3509, 0.2941], ["O", "4b", 0.1413, 0.7128, 0.7086], ["O", "4b", 0.2215, 0.8655, 0.2027]], "relaxed_in": "r²SCAN", "starting_structure": "a calculated one from the Alexandria database"}, "values": {"electronic_permittivity": 3.44, "refractive_index": 1.85, "principal_refractive_indices": [1.83, 1.863, 1.871], "birefringence": 0.042, "reflectance_below_the_gap": 0.09, "electronic_polarisability_Å3_per_formula_unit": 10.6, "electronic_permittivity_tensor": [[3.5, 0, 0], [0, 3.47, 0], [0, 0, 3.35]], "born_charges_e": [{"site": "Ge", "mean": 3.03, "tensor": [[3.04, 0, 0], [0, 3.21, 0.17], [0, 0.16, 2.84]]}, {"site": "B1", "mean": 2.64, "tensor": [[2.4, 0.22, 0.2], [-0.22, 2.83, 0.11], [0.11, 0.09, 2.68]]}, {"site": "B2", "mean": 2.59, "tensor": [[3.01, -0.18, -0.16], [-0.18, 2.23, 0.12], [-0.11, 0.17, 2.55]]}, {"site": "O1", "mean": -1.96, "tensor": [[-2.23, 0, 0], [0, -2.16, 0.72], [0, 0.6, -1.49]]}, {"site": "O2", "mean": -2.04, "tensor": [[-2.3, 0.06, -0.72], [0.17, -2.28, -0.46], [-0.6, -0.37, -1.52]]}, {"site": "O3", "mean": -1.88, "tensor": [[-1.89, -0.21, -0.46], [-0.13, -1.5, -0.37], [-0.26, -0.38, -2.26]]}, {"site": "O4", "mean": -1.84, "tensor": [[-1.62, -0.35, 0.34], [-0.31, -1.79, -0.14], [0.31, -0.11, -2.12]]}]}, "ground_state": {"method": "r²SCAN", "program": "dft", "energy_above_hull_meV_per_atom": 33, "magnetic_order": "none"}, "run_times": {"this_property": ["HSE06 single point (24 atoms, 18 k-points): 10 s on 16 vCPUs (AMD EPYC).", "HSE06 DFPT permittivity and Born charges with their ground state (24 atoms, 18 k-points, further k-points of its own for the field's response): 36 s on 16 vCPUs (AMD EPYC).", "Together these used 12 vCPU-minutes."]}}